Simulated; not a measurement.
{"step": "CH3CH2CH2CH3* → CH3CH2CH2CH2* + H*", "face": "ZrSi₂(021)", "about": "Part of a network of reactions for the thermal atomic layer deposition of ZrSi2 on itself. The slab was cut from the crystal at rev-vdW-DF2's lattice (a = 3.698, b = 14.789, c = 3.674 Å), and is 8.9 Å thick, with its lowest 56% of atoms held and Si outermost. In rev-vdW-DF2 it had the lowest surface energy, by only 2.8%, of 36 endings of 9 low-index faces that aren't polar, each in its smallest cell, at chemical potentials midway between those of the film's equilibria with its two neighbouring solids. In rev-vdW-DF2's tests of this slab with Cl, CO and an adatom, a finer k-mesh than the energies' moved an energy of adsorption by up to 0.02 eV (1.3%), a wider cell (where the site was the same) by 0.03 eV (2.3%), and more held layers by 0.10 eV (7.1%), where the percentages are of those energies' mean size. By rev-vdW-DF2's static energies this ending would take up more Si even at the film's Si-poor limit, so a lone fragment here binds to a face that would probably be partly covered.", "method": "Plane-wave PAW DFT in our DFT code. rev-vdW-DF2 made the structures and vibrations, from starts that learned potentials proposed, and r²SCAN+rVV10, optB88-vdW and RPBE are single points on those structures. optB88-vdW is close kin to rev-vdW-DF2, so their agreement shows little, and RPBE has no dispersion, so it binds large fragments too weakly. A star marks what is adsorbed. Each fragment is alone in its cell on a clean face, where a film that grows is crowded and rough. Energies are electronic, with no zero-point energy unless they say so. The slab is Zr18Si36, with its lowest 30 atoms held, in a cell of 0.92 nm² by 27.5 Å, with a dipole correction. Its k-mesh is 2×2 shifted for structures and 3×3 for energies, which are extrapolated from a Gaussian smearing of 0.2 eV. Each energy had a search for lower electronic states. rev-vdW-DF2's also tested for a magnet, and the other methods have spin only where it found one. Wavenumbers are with the slab held still, so by the reduced mass the stretch of a bond to one of its atoms is too low, by up to about half where that atom is much the lighter. Reactants and products are each at their lowest found, and apart, from runs that aren't among those timed here. Free molecules and solids were relaxed in rev-vdW-DF2 too, in cells and meshes of their own, and each method has one cutoff for them and the slab. Atoms count as bonded within 1.22 times the sum of their covalent radii plus 0.1 Å, and hollows of different stacking aren't told apart.", "search": "The learned potential PET-MAD began 18 scans and 40 guesses with the bonds half made, and refined the lowest, which it also tried at 24 other places. Another learned potential climbed from 32 copies of the lowest tops. DFT tried 3 of the lowest paths, and a lower one may exist. Moves between sites and conformers are taken to be faster than the step. One calculator jumped between all these structures, which is the likely cause of any warning on its trajectory's energy.", "known_errors": ["Against 15 barriers of small molecules on Ru, Rh, Ir and NiAl, derived from measurements (three are those of functionals that match molecular beams, one of them RPBE), the mean absolute error was 0.41 eV (46% of the mean size) in rev-vdW-DF2, 0.50 (55%) in r²SCAN+rVV10, 0.35 (39%) in optB88-vdW and 0.16 (18%) in RPBE. On average rev-vdW-DF2 put the 7 from the gas 0.56 eV (77%) too low, the 5 splittings on the surface 0.29 eV (31%) too low and the 3 recombinations 0.28 eV (22%) too high. In rev-vdW-DF2, 29 differences between them of over 0.2 eV (0.87 on average) were 58% off, and 86% had the right sign. So rev-vdW-DF2 missed our pass mark (0.2 eV and 25%, with differences under 50% off and 85% right in sign). RPBE met it. Trends between faces are barely tested. No measured case had a halogen, a precursor or a large ligand, or was on Mo or a silicide.", "A random 162 steps were searched again on PET-MAD alone, about three times as hard and from another seed. In rev-vdW-DF2 its top was over 0.1 eV lower (about 14% of a typical barrier) in 24, and that much higher in 11. Only 10 of the lower ones were converged saddles that lead to the products, and those were at most 0.5 eV lower.", "As a test of the program alone, VASP made r²SCAN+rVV10 single points on the same structures for 1099 steps of smaller fragments without spin. Its barriers differed from our DFT code's by a mean 0.004 eV (0.6% of their mean size), and by at most 0.03."], "outcome": "The top is a saddle that was converged on DFT's forces, with a negative curvature along its mode. DFT relaxations from its two sides gave the structures before and after it. Those could stop at 0.05 eV/Å, so either may be a shelf and no true minimum.", "top_above_the_reactants_eV": {"rev-vdW-DF2": 1.29, "r²SCAN+rVV10": 1.34, "optB88-vdW": 1.35, "RPBE": 1.63, "range": "0.34 eV, 24% of their mean size (0.06 eV without RPBE)"}, "top_above_the_free_molecule_eV": {"rev-vdW-DF2": 0.93, "r²SCAN+rVV10": 0.98, "optB88-vdW": 0.89, "RPBE": 1.82, "range": "0.93 eV, 81% of their mean size (0.09 eV without RPBE)", "signs": "agree"}, "reaction_energy_eV": {"rev-vdW-DF2": -0.77, "r²SCAN+rVV10": -0.95, "optB88-vdW": -0.69, "RPBE": -0.29, "range": "0.66 eV, 98% of their mean size (0.26 eV without RPBE)", "signs": "agree"}, "rates": {"about": "By transition-state theory, at kT/h over the highest in free energy of the top and the two sides, with no tunnelling, diffusion or count of equivalent paths. Where two fragments meet, a constant is per site, and is to be multiplied by both coverages. The adsorbate's atoms vibrate harmonically on a rigid slab, with imaginary modes and those under 50 cm⁻¹ raised to that, which understates the entropy of what is loosely bound.", "°C": [200, 300, 400], "forward": {"rev-vdW-DF2_zero_point_change_to_the_top_eV": -0.16, "rev-vdW-DF2_prefactor_over_the_top_at_300_°C_per_s": "1.6e+11", "log10_rate_constant_per_s": {"rev-vdW-DF2": [-0.9, 1.3, 2.7], "r²SCAN+rVV10": [-1.4, 0.8, 2.3], "optB88-vdW": [-1.5, 0.7, 2.3], "RPBE": [-4.5, -1.7, 0.2], "range": [3.6, 3.0, 2.5], "range_without_RPBE": [0.6, 0.6, 0.4]}}, "backward": {"rev-vdW-DF2_zero_point_change_to_the_top_eV": -0.05, "rev-vdW-DF2_prefactor_over_the_top_at_300_°C_per_s": "1.2e+13", "log10_rate_constant_per_s": {"rev-vdW-DF2": [-8.4, -4.6, -1.9], "r²SCAN+rVV10": [-10.9, -6.7, -3.7], "optB88-vdW": [-8.2, -4.4, -1.8], "RPBE": [-6.9, -3.4, -0.9], "range": [4.0, 3.3, 2.8], "range_without_RPBE": [2.7, 2.3, 1.9]}}, "from_the_gas": {"about": "Of an ideal gas that is trapped at every collision, and then either leaves or takes this step, on 15 sites a nm².", "collisions_per_site_and_s_at_10_Pa": [11000.0, 9600.0, 8900.0], "log10_chance_per_collision": {"rev-vdW-DF2": [-12.9, -11.2, -10.1], "r²SCAN+rVV10": [-13.4, -11.7, -10.5], "optB88-vdW": [-12.4, -10.9, -9.8], "RPBE": [-22.4, -19.1, -16.8], "range": [10.0, 8.2, 7.0], "range_without_RPBE": [1.0, 0.8, 0.7]}}}, "in_rev-vdW-DF2": {"apart": {"CH3CH2CH2CH3*": "no bond to the slab", "CH3CH2CH2CH2*": "C to 1 Si and 1 Zr; H to 1 Zr", "H*": "H to 1 Si and 1 Zr"}, "along_the_path": {"before": {"eV_against_the_top_on_the_structures_mesh": -1.24, "parting_C11–H14_Å": 1.11, "bonded": "no bond to the slab"}, "top": {"eV_against_the_top_on_the_structures_mesh": 0.0, "parting_C11–H14_Å": 1.76, "bonded": "C to 1 Zr; H to 1 Si and 1 Zr"}, "after": {"eV_against_the_top_on_the_structures_mesh": -0.07, "parting_C11–H14_Å": 2.19, "bonded": "C to 1 Zr; H to 1 Si and 1 Zr"}}, "at_the_top": {"bonds_to_the_slab_Å": {"C11–Zr(s)": [2.56], "H14–Si(s)": [1.64], "H14–Zr(s)": [2.03]}, "own_bonds_Å": {"C1–C5": 1.52, "C5–C8": 1.53, "C8–C11": 1.53}, "bader_charge_e": -0.82, "bader_charges_e": {"C1": 0.03, "C5": 0.05, "C8": 0.05, "C11": -0.32}, "work_function_eV": {"clean": 4.95, "with_it": 4.65}, "d_band_centre_of_the_bonded_atoms_when_clean_eV": 1.3, "largest_move_of_a_slab_atom_Å": 0.27, "wavenumbers_cm-1": "236i 38 48 92 122 161 234 245 290 380 456 699 723 816 837 929 977 988 1019 1046 1105 1157 1213 1260 1270 1325 1350 1363 1391 1393 1424 1445 1447 2809 2866 2891 2917 2924 2932 2972 2992 3005", "structure_Å": "C1 0.00 0.00 3.46; H2 0.22 1.08 3.43; H3 0.90 -0.54 3.12; H4 -0.18 -0.28 4.51; C5 -1.20 -0.35 2.58; H6 -0.97 -0.04 1.54; H7 -2.08 0.24 2.88; C8 -1.54 -1.84 2.59; H9 -1.73 -2.13 3.64; H10 -0.63 -2.41 2.29; C11 -2.74 -2.24 1.74; H12 -3.61 -1.60 1.97; H13 -3.03 -3.28 1.96; H14 -1.67 -2.91 0.52; Zr(s) -2.96 -2.06 -0.80; Si(s) -0.66 -3.61 -0.57"}}, "notes": ["In RPBE the reactant lies above the free molecule at this structure, so that method's rates here mean little.", "No barrier was sought between the gas and its adsorbed state."], "run_times": ["a search for a fragment's poses with the learned potential PET-MAD (68 atoms): 551 s on 16 vCPUs (Intel Xeon).", "a search for a step's saddles with the learned potential PET-MAD (68 atoms): 917 s on 16 vCPUs (Intel Xeon).", "rev-vdW-DF2 search for a saddle and its ends in our DFT code, with the learned potential PET-MAD choosing the steps, 2 runs (68 atoms): 234 to 1,109 s each on 16 vCPUs (AMD EPYC, Intel Xeon).", "rev-vdW-DF2 relaxation of a slab in our DFT code (54 atoms): 18 s on 16 vCPUs (AMD EPYC).", "rev-vdW-DF2 single point on a slab in our DFT code, with a search for lower electronic states, 3 runs (54 to 68 atoms): 10 to 330 s each on 16 vCPUs (AMD EPYC, Intel Xeon).", "r²SCAN+rVV10 single point on a slab in our DFT code, with a search for lower electronic states, 2 runs (54 to 68 atoms): 227 to 247 s each on 16 vCPUs (Intel Xeon).", "optB88-vdW single point on a slab in our DFT code, with a search for lower electronic states, 2 runs (54 to 68 atoms): 36 to 75 s each on 16 vCPUs (AMD EPYC, Intel Xeon).", "RPBE single point on a slab in our DFT code, with a search for lower electronic states, 2 runs (54 to 68 atoms): 39 to 42 s each on 16 vCPUs (Intel Xeon).", "searches for saddles and their ends with a learned potential, and not DFT (68 atoms): 26 s on one shared H100.", "rev-vdW-DF2 force constants of an adsorbate by finite differences in our DFT code, 3 runs (68 atoms): 209 to 490 s each on 16 vCPUs (AMD EPYC, Intel Xeon)."]}